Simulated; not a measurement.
{"formula": "V5Co", "space_group": "Cmmm", "property": "magnetic ground state among collinear orders", "method": {"name": "r²SCAN", "program": "dft", "known_error": "On metals of V to Ni other than oxides and halides in our tests, it told rightly whether a magnet has a net moment or is an antiferromagnet in 82 of 96, made strong magnets' net moments 14% too large on average, and gave moments to 13 of 22 that have no magnetic order. Its competing phases and elements may have used any of our builds. Put on one zero, their energies agreed within 0.13 meV per atom in nine of ten, but about one magnetic run in fifty ended in another state."}, "notes": ["The moments are spins alone, and a site's is that within a sphere whose radius is about 0.4 of its atom's shortest bond.", "A label such as V1 counts that element's sites, in the structure's order.", "The polarisation is averaged over about 0.1 eV.", "Moments that are too large can reverse the polarisation's sign, as they do in iron.", "r²SCAN puts the magnetic metals Cr, Fe and Co too low in energy beside many of their compounds, so one that has been made can seem unstable, most of all where that element is among its competing phases.", "In our tests r²SCAN made most magnetic metals' net moments too large, a few by over half. A weak moment can be several times too large, and even a large one may not be real."], "caution": "Some of these results are doubtful; see the notes after them.", "structure": {"cell": {"a": 4.219, "b": 12.23, "c": 2.949}, "sites": [["V", "2a", 0, 0, 0], ["V", "4i", 0, 0.3349, 0], ["V", "4j", 0, 0.1651, 0.5], ["Co", "2c", 0.5, 0, 0.5]], "relaxed_in": "r²SCAN", "starting_structure": "a calculated one from the Alexandria database"}, "values": {"magnetic_order": "ferrimagnetic", "kind_of_order_is_decided_in_this_method": true, "net_moment_μB_per_formula_unit": 0.2, "magnetisation_T": 0.031, "site_moments_μB": {"V1": 0.08, "V2": -0.26, "V3": -0.11, "Co": 1.19}, "spin_polarisation_at_fermi_level_percent": 20, "list_of_orders": [{"order": "parallel spins on Co with V2 opposed", "energy_meV_per_magnetic_atom": 0}, {"order": "spins opposed in none of the Co–Co pairs at 2.95 Å and all at 6.47 Å", "energy_meV_per_magnetic_atom": 11.8}, {"order": "spins opposed in all of the Co–Co pairs at 2.95 Å and half at 6.47 Å (0.9 μB on Co)", "energy_meV_per_magnetic_atom": 70}, {"order": "spins opposed in all of the Co–Co pairs at 2.95 Å and all at 6.47 Å (0.9 μB on Co)", "energy_meV_per_magnetic_atom": 74}]}, "ground_state": {"method": "r²SCAN", "program": "dft", "energy_above_hull_meV_per_atom": 30}, "notes_on_the_results": {"notes": ["By their coarse meshes of k-points, the list's energies can be several meV off.", "Another structure of this formula, one from Alexandria in space group Cmmm too but with its atoms arranged differently, lies 8 meV per atom below the crystal.", "This is the lowest state found from 38 collinear starts. The list's distances and energies, per Co, are from rougher runs with fewer k-points, on the structure relaxed from parallel spins. With the two compared states relaxed and with the full k-points, the best other state whose large spins aren't parallel lies 6.3 meV per Co higher. The list leaves out further states, from +74 up."]}}